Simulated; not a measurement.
{"formula": "NiPd3O6", "space_group": "Cmmm", "property": "Bader charges", "method": {"name": "r²SCAN+U (U = 2.4 eV on Ni), with Bader's analysis of the density", "program": "our DFT code", "known_error": "In our tests on over 100 crystals, our DFT code's and VASP's mean charges of an element differed by 0.01 e in the median, and by about 0.3 e at most, in perchlorates, where our DFT code's match a calculation with all the electrons."}, "notes": ["Sites are numbered by element in the order of the structure's list, and are given only where an element's atoms differ by 0.05 e or more.", "A Bader charge is not an oxidation state: in a salt it's usually smaller, and in an alloy it also counts how the atoms share the space.", "Our own script averages the atoms' charges, and gives any maximum of the density on a bond between two like atoms of a non-metal or metalloid to those atoms.", "The remaining notes are on the crystal's structure and ground state.", "In our tests on oxides of divalent Mn or Ni, the gap in r²SCAN with a U was mostly too narrow, by up to 1.8 eV.", "r²SCAN+U can choose the wrong magnetic order, or give one to a crystal that really has none."], "structure": {"cell": {"a": 7.149, "b": 9.861, "c": 3.096}, "sites": [["Ni", "2a", 0, 0, 0], ["Pd", "2b", 0.5, 0, 0], ["Pd", "4f", 0.25, 0.25, 0.5], ["O", "4j", 0, 0.1474, 0.5], ["O", "8p", 0.2079, 0.3735, 0]], "relaxed_in": "r²SCAN+U (U = 2.4 eV on Ni)", "starting_structure": "a calculated one from the Alexandria database"}, "values": {"mean_charges_e": {"Ni": 1.38, "Pd": 1.32, "O": -0.89}, "charges_of_unlike_sites_e": {"Pd1": 1.01, "Pd2": 1.48, "O1": -0.95, "O2": -0.86}, "mean_basin_volumes_Å3": {"Ni": 9.6, "Pd": 12.6, "O": 10.3}}, "ground_state": {"method": "r²SCAN+U", "program": "our DFT code", "energy_above_hull_meV_per_atom": 0, "magnetic_order": "antiferromagnetic"}, "run_times": {"this_property": ["Our DFT code, r²SCAN+U single point with Bader charges (20 atoms, 180 k-points, spin-polarised): 18 s on 16 vCPUs (AMD EPYC)."]}}